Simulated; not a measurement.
{"formula": "Ca2AuP", "space_group": "R-3m", "property": "orbital make-up of the electronic states", "method": {"name": "r²SCAN+rVV10, with Löwdin's projections of the states", "program": "our DFT code", "known_error": "In our tests on 61 crystals, our DFT code and VASP agreed within 0.05 eV on a centre and 1 point on a share nine times in ten, but another choice of orbitals often changes a share by 10 to 60% of itself, and typically moves a centre by 0.1 eV, or by 0.3 for an early metal's d and 0.7 for a metal's p."}, "notes": ["Our DFT code projects the states on free atoms' orbitals, made orthogonal by Löwdin's method, and our own script averages over energy, so counts and shares are approximate.", "A shell's centre is the mean energy of the middle 80% of its filled states, over all its element's atoms, and its marks are the means around their 10% and 90% points. Its count includes its share of the bonds, so a formally empty shell has one too.", "Energies are from the valence-band top, and states are counted down to −12 eV, or −17 for P 3p. A shell may have gaps between its marks, so its centre is a mean and needn't be a level. Weight in a distant band can pull a mark far out, and the centre too.", "The shares of the highest filled and the lowest empty state are means over any states that are degenerate with them. Those within 0.3 eV can differ, since a flatter band nearby can outweigh that state.", "The empty d shell of Ca is projected on for the shares, and not for the counts.", "The d shell of Ca is wide enough to take in part of the neighbours' states, so its weight in the filled states can be too high.", "These states are calculated without spin–orbit coupling, which would split Au 5d.", "The remaining notes are on the crystal's structure and ground state.", "With spin–orbit coupling a gap in r²SCAN+rVV10 is usually too narrow, so it needn't be nearer the real one than the gap without."], "caution": "Some of these results are doubtful; see the notes after them.", "values": {"filled_shells": {"Au 5d": {"electrons_per_atom": 9.9, "centre_eV": -3.6, "lower_mark_eV": -3.8, "upper_mark_eV": -3.4}, "P 3p": {"electrons_per_atom": 4.9, "centre_eV": -0.72, "lower_mark_eV": -1.8, "upper_mark_eV": -0.2}}, "shares_within_0.3_eV_of_the_valence_band_top_percent": {"P 3p": 71, "Ca 3d": 24, "Au 5d": 1, "the rest": 4}, "shares_within_0.3_eV_of_the_conduction_band_bottom_percent": {"Ca 3d": 36, "P 3p": 5, "Au 5d": 1, "the rest": 58}, "shares_of_the_highest_filled_state_percent": {"P 3p": 71, "Ca 3d": 25, "Au 5d": 3, "the rest": 1}, "shares_of_the_lowest_empty_state_percent": {"Ca 3d": 35, "the rest": 65}}, "structure": {"cell": {"a": 4.265, "c": 19.898}, "sites": [["Ca", "6c", 0, 0, 0.2374], ["Au", "3a", 0, 0, 0], ["P", "3b", 0, 0, 0.5]], "relaxed_in": "r²SCAN+rVV10", "starting_structure": "a calculated one from the Alexandria database"}, "ground_state": {"method": "r²SCAN+rVV10", "program": "our DFT code", "energy_above_hull_meV_per_atom": 109, "magnetic_order": "none"}, "notes_on_the_results": {"notes": ["The rest of the states lies in shells that aren't named, such as most elements' outer s, or in no orbital, as between the atoms. At the conduction-band bottom it is so large that the named shells are a poor description. Most metals' empty p shells aren't projected on, so their neighbours' counts and shares take in part of that weight.", "The remaining notes are on the crystal's structure and ground state.", "Another structure of this formula, one from Alexandria in space group P2_1/m, lies 84 meV per atom below the crystal.", "In r²SCAN+rVV10, a gap as narrow as this crystal's is often half the real one, or less."]}, "run_times": {"this_property": ["Our DFT code, r²SCAN+rVV10 single point with density of states, 2 runs (4 atoms, 8×8×8 k-mesh, 15×15×15 k-mesh for the density of states): 9 to 10 s each on 16 vCPUs (Intel Xeon).", "Of these, the runs added for the analysis of the shells (methods run: r²SCAN+rVV10) used 2.7 vCPU-minutes.", "Of these, the runs added for the analysis of the band edges (methods run: r²SCAN+rVV10) used 2.4 vCPU-minutes.", "A calculation may also rest on runs that weren't added for it."]}}